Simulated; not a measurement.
{"formula": "SrMg3SiN4", "space_group": "I4_1/a", "property": "relaxed structure and ground state", "method": {"name": "PBEsol", "program": "dft", "in_general": "The crystal is relaxed with density functional theory in a plane-wave PAW code, using PBEsol, a GGA functional, with spin. DFT starts from a learned potential's guess (PET-MAD or PET-OMat) where that lies near the starting structure, and from the starting structure too where the guess goes far. A few collinear magnetic orders are tried wherever a moment survives, and the relaxation keeps the starting symmetry unless such an order lowers it. All this is at 0 K, for perfectly ordered crystals, without zero-point energy, spin–orbit coupling, a Hubbard U or long-range dispersion forces."}, "values": {"volume_Å3_per_atom": 12.46, "density_g_per_cm3": 3.62, "formation_energy_eV_per_atom": -1.083, "band_gap_eV": 2.53, "least_direct_gap_eV": 2.85, "magnetic_order": "none"}, "structure": {"origin_choice": 2, "cell": {"a": 11.51, "c": 13.542}, "sites": [["Sr", "16f", 0.2391, 0.0132, 0.3277], ["Mg", "16f", 0.0022, 0.3889, 0.8207], ["Mg", "16f", 0.0201, 0.41, 0.5603], ["Mg", "16f", 0.0266, 0.4043, 0.062], ["Si", "16f", 0.0361, 0.4274, 0.3058], ["N", "16f", 0.0436, 0.0963, 0.4165], ["N", "16f", 0.054, 0.0755, 0.1997], ["N", "16f", 0.0816, 0.0752, 0.6858], ["N", "16f", 0.0943, 0.0849, 0.9492]], "relaxed_in": "PBEsol", "starting_structure": "a measured one from the Crystallography Open Database", "before_relaxation": {"space_group": "I4_1/a", "origin_choice": 2, "cell": {"a": 11.495, "c": 13.512}, "sites": [["Sr", "16f", 0.2409, 0.0068, 0.3196], ["Mg", "16f", 0.0063, 0.3931, 0.8193], ["Mg", "16f", 0.0213, 0.4104, 0.5607], ["Mg", "16f", 0.0249, 0.4056, 0.0623], ["Si", "16f", 0.0331, 0.4247, 0.3075], ["N", "16f", 0.0473, 0.0947, 0.4196], ["N", "16f", 0.0554, 0.0783, 0.1985], ["N", "16f", 0.0786, 0.0765, 0.6862], ["N", "16f", 0.0904, 0.0852, 0.9469]]}}, "measured": ["Measured at an unlisted temperature: a = 11.495 Å and c = 13.512 Å (Schmiechen et al., Chemistry of Materials, 2014; COD 4001936). The relaxed volume is 0.5% larger. In the measured cell, the relaxed fractional coordinates put every atom within 0.14 Å of its measured place."], "notes_on_the_results": {"notes": ["Relaxed SrMg₃SiN₄: space group I4_1/a, 72 atoms in the primitive cell, 12.46 Å³ per atom, 3.62 g/cm³", "Neighbours: Sr has 8 N (7 at 2.63 to 3.00 and 1 at 3.48 Å), 7 Mg at 3.17 to 3.39 Å, 3 Si (1 at 3.20, 1 at 3.23 and 1 at 3.25 Å) and 2 Sr at 3.40 Å [2 more N at 3.71 to 3.74 Å]. Mg1 has 5 N (4 at 2.07 to 2.25 and 1 at 2.77 Å) and 1 Si at 2.76 Å. Mg2 has 4 N at 2.00 to 2.18 Å [MgN₄, with angles of 83 to 125°]. Mg3 has 4 N at 2.06 to 2.22 Å [MgN₄, with angles of 96 to 122°]. Si has 4 N (2 at 1.77 and 2 at 1.78 Å) [SiN₄ tetrahedron, angles 104 to 117°]. N1 has 1 Si at 1.78 Å, 4 Mg (3 at 2.07 to 2.18 and 1 at 2.77 Å) and 2 Sr at 2.73 and 3.48 Å. N2 and N4 have 1 Si at 1.77 Å, 3 Mg at 2.06 to 2.25 Å and 2 Sr at 2.63 to 2.85 Å. N3 has 1 Si at 1.78 Å, 3 Mg (1 at 2.00, 1 at 2.07 and 1 at 2.11 Å) and 2 Sr at 2.66 and 3.00 Å. The shortest Mg–Mg distance is 2.68 Å and Mg–Si 2.69 Å.", "Formation energy: −1.083 eV per atom, from fcc Sr (space group Fm-3m), hcp Mg (space group P6_3/mmc), Si (space group Fd-3m) and N₂ molecules.", "Magnetism: no moments survive from a start with parallel spins.", "Band gap (PBEsol): 2.53 eV, indirect, from a point near k = (0, 0, 0.83) to Γ. The least direct gap is 2.85 eV, at Γ. Here k is in the reciprocal axes of the conventional cell."]}, "run_times": {"this_calculation": ["The learned potential PET-MAD, first guess at the structure, which DFT may not use (72 atoms): 14 s on 4 vCPUs (AMD EPYC).", "PBEsol single point, 2 runs (72 atoms): 18 s (4×4×4 k-mesh) and 21 s (16 k-points, spin-polarised) on 16 vCPUs (AMD EPYC).", "PBEsol relaxation (72 atoms, 16 k-points, 6 steps): 15 s on 16 vCPUs (AMD EPYC).", "PBEsol single point with band energies, 3 runs (72 atoms, 16 k-points): from 13 s (bands at 6 k-points) to 24 s (bands at 14 k-points) on 16 vCPUs, summing to 58 s.", "Together these used 31 vCPU-minutes."]}}